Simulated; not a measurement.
{"formula": "KAl2Br7", "space_group": "P2_1/c", "property": "refractive index and optical absorption", "method": {"name": "r²SCAN+rVV10 by independent particles, moved to HSE06's gap, without excitons, local fields, phonons or spin–orbit coupling", "program": "dft", "known_error": "In our tests on 54 crystals with direct gaps over 1.2 eV, it missed the refractive index measured below the gap by 3% on average, while Abbe numbers were about a quarter too high, and absorption near the edge was often only half the measured."}, "notes": ["The onsets rest on HSE06's gap, which is too narrow in such halides, and leave out excitons, which lower a real edge and so take back part of that error. In our tests on five, that gap lay from 1.5 eV under the measured edge of absorption to 0.3 above it.", "The remaining notes are on the crystal's structure and ground state.", "The gap of a halide in r²SCAN+rVV10 is typically 25 to 35% too narrow, by our tests."], "caution": "Some of these results are doubtful; see the notes after them.", "structure": {"cell": {"a": 10.467, "b": 10.592, "c": 14.295, "beta": 123.27}, "sites": [["K", "4e", 0.1076, 0.1097, 0.3768], ["Al", "4e", 0.172, 0.7135, 0.4562], ["Al", "4e", 0.3951, 0.2083, 0.7938], ["Br", "4e", 0.0337, 0.0811, 0.1225], ["Br", "4e", 0.158, 0.6267, 0.0588], ["Br", "4e", 0.2138, 0.7114, 0.8257], ["Br", "4e", 0.2054, 0.0992, 0.7937], ["Br", "4e", 0.3764, 0.2194, 0.6276], ["Br", "4e", 0.38, 0.5769, 0.5873], ["Br", "4e", 0.4371, 0.1023, 0.3812]], "relaxed_in": "r²SCAN+rVV10", "starting_structure": "a measured one from the Crystallography Open Database"}, "values": {"refractive_index_at_long_wavelengths": 1.73, "electronic_permittivity": 3.0, "refractive_index_at_589_nm": 1.76, "birefringence_at_long_wavelengths": 0.007, "birefringence_at_589_nm": 0.007, "abbe_number": 36, "onset_of_direct_absorption_at_1_per_μm_eV": 5.6, "onset_above_band_gap_eV": 0.22, "onset_of_direct_absorption_at_10_per_μm_eV": 6.22, "direct_absorption_at_589_nm_per_μm": 0, "efficiency_of_an_ideal_solar_cell_0.5_μm_thick_by_direct_absorption_percent": 0.0}, "ground_state": {"method": "r²SCAN+rVV10", "program": "dft", "energy_above_hull_meV_per_atom": 11, "magnetic_order": "none"}, "notes_on_the_results": {"notes": ["Every transition is moved up by 0.61 eV, which makes the least direct gap 5.39 eV, as in HSE06. That is also its band gap.", "The transition across r²SCAN+rVV10's least direct gap, at Γ, is weak: its Kane energy 2|p|²/m is 0.06 eV, as a mean over polarisations. The first transition at that point whose mean Kane energy is 1 eV or more lies 0.17 eV higher.", "Some polarisation reaches 1 per μm at 5.56 eV, and at 5.72 eV all of them do, a spread of 0.17 eV. The first polarisation lies at 57° from a and the last at 14° from c, 80° apart.", "Up to 12 eV, the mean ε₂, smoothed by 0.1 eV, has peaks of 5.3 at 8.8 eV and 5.3 at 9.5 eV.", "Spin–orbit coupling, which is left out, narrows the band gap by 0.06 eV, and may move the onsets by as much."]}, "run_times": {"this_property": ["HSE06 single point with band energies (40 atoms, 4 k-points, bands at 6 k-points): 55 s on 32 vCPUs (AMD EPYC).", "r²SCAN+rVV10 single point with independent-particle optics, 2 runs (40 atoms, 18 k-points): 40 s (1 k-point for the optics, 122 empty bands) and 15 min (227 empty bands, k·p interpolation between the k-points) on 16 vCPUs (AMD EPYC).", "Together these used 4.6 vCPU-hours."]}}